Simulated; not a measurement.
{"formula": "MgSiO3", "space_group": "R-3", "property": "the elastic constants, and the bulk, shear and Young's moduli, in a hybrid", "method": {"name": "small strains in a hybrid, starting from the crystal as relaxed in r²SCANh", "program": "dft", "run_in": "r²SCANh", "as_run": ["The DFT code strained the relaxed crystal in r²SCANh. Its stresses are corrected for a coarse k-mesh by runs of r²SCAN."], "in_general": "The crystal is strained slightly along each independent direction, in the hybrid that relaxed it and its own magnetic order. Each cell's atoms are relaxed on a coarse k-mesh, and r²SCAN's change of stress on a fine one corrects for that, except in a magnetic or correlated insulator, or where a strain nearly closes r²SCAN's gap. The moduli are Hill's means at 0 K. The DFT code relaxes the crystal and each strained cell's atoms, and gives the stresses. Our own scripts combine them and fit the constants."}, "notes": ["The DFT code strained the relaxed crystal in r²SCANh. Its stresses are corrected for a coarse k-mesh by runs of r²SCAN."], "structure": {"cell": {"a": 4.717, "c": 13.525}, "sites": [["Mg", "6c", 0, 0, 0.1404], ["Si", "6c", 0, 0, 0.3421], ["O", "18f", 0.0113, 0.3806, 0.9265]], "relaxed_in": "r²SCANh", "starting_structure": "a calculated one from the Materials Project"}, "values": {"bulk_modulus_in_GPa": 218, "shear_modulus_in_GPa": 138, "Young's_modulus_in_GPa": 342}, "notes_on_the_results": {"notes": ["Elastic constants in GPa (atoms relaxed under strains of about 1%, x along a and y in the plane of a and b): C₁₁ = 478, C₁₂ = 157, C₁₃ = 83.9, C₃₃ = 386, C₄₄ = 112, C₁₄ = 17.6, C₁₅ = 28.6.", "A polycrystal, by Hill's mean: bulk modulus 218 GPa, shear modulus 138 GPa, Young's modulus 342 GPa, Poisson's ratio 0.24.", "Held at the hybrid's lattice and not its own, and with its atoms relaxed, r²SCAN gives a bulk modulus of 221 GPa and a shear modulus of 137 GPa."]}, "run_times": {"this_calculation": ["r²SCAN relaxation in a fixed cell for the elastic constants (10 atoms, 6×6×6 k-mesh, 4 steps): 10 s on 4 vCPUs (Intel Xeon).", "r²SCAN relaxation in a fixed cell for the elastic constants, 4 runs (10 atoms, 6×6×6 k-mesh, 4 steps): 6 to 10 s each on 16 vCPUs (AMD EPYC), summing to 31 s.", "r²SCANh relaxation in a fixed cell for the elastic constants, 4 runs (10 atoms, 50 k-points): from 6 s to 8 s (both of those: 2 steps) on 16 vCPUs (AMD EPYC), summing to 27 s.", "r²SCAN single point for the elastic constants, 8 runs (10 atoms): from 5 s (50 k-points) to 11 s (6×6×6 k-mesh) on 4 vCPUs (Intel Xeon), summing to 64 s.", "Together these used 20 vCPU-minutes."]}}